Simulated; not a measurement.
{"formula": "BaPt(CN)4·4H2O", "space_group": "C2/c", "property": "spin–orbit splittings at the band edges", "method": {"name": "r²SCAN with spin–orbit coupling", "program": "dft", "known_error": "In our tests on 11 semiconductors with no atom heavier than tellurium, r²SCAN's split-off energies were typically 5% under the measured ones (in Carrier and Wei, arXiv:cond-mat/0403409), while its gaps are usually too narrow, and its spin splittings have had only one test against measurement (Sakano et al., arXiv:1205.3005)."}, "notes": ["The bands, and so the gap, were made self-consistent with spin–orbit coupling, with no atom moved.", "The crystal has an inversion, which with time reversal keeps every level twofold, so no band's spins are split.", "The remaining notes are on the crystal's structure and ground state.", "In our tests on compounds of Rh, Ir, Pd, Pt or Au with oxygen or a halogen, the gap in r²SCAN+rVV10 was typically 30 to 50% narrower than HSE06's, which may itself be too wide.", "With spin–orbit coupling a gap in r²SCAN+rVV10 is usually too narrow, so it needn't be nearer the real one than the gap without."], "structure": {"cell": {"a": 12.199, "b": 13.808, "c": 6.329, "beta": 108.53}, "sites": [["Ba", "4e", 0, 0.3671, 0.25], ["Pt", "4a", 0, 0, 0], ["C", "8f", 0.0693, 0.1306, 0.0433], ["C", "8f", 0.1543, 0.0623, 0.5819], ["O", "8f", 0.097, 0.4531, 0.9442], ["O", "8f", 0.1383, 0.3107, 0.6825], ["N", "8f", 0.1066, 0.209, 0.0684], ["N", "8f", 0.2438, 0.1005, 0.6273], ["H", "8f", 0.1128, 0.406, 0.8405], ["H", "8f", 0.1256, 0.2605, 0.7803], ["H", "8f", 0.1716, 0.46, 0.0588], ["H", "8f", 0.2208, 0.3069, 0.7047]], "relaxed_in": "r²SCAN+rVV10", "starting_structure": "a calculated one from the Open Quantum Materials Database"}, "values": {"r²SCAN_gap_without_the_coupling_eV": 1.39, "r²SCAN_gap_with_the_coupling_eV": 1.27, "valence_top_at": "Γ", "conduction_bottom_at": "Γ", "valence_spin_splitting_meV": 0, "valence_spin_splitting_coefficient_α_eV_Å": 0, "conduction_spin_splitting_meV": 0, "conduction_spin_splitting_coefficient_α_eV_Å": 0}, "ground_state": {"method": "r²SCAN+rVV10", "program": "dft", "energy_above_hull_meV_per_atom": 151, "magnetic_order": "none"}, "notes_on_the_results": {"notes": ["Without the coupling, neither edge is a threefold level that lies clear of the other bands, so no split-off energy is given."]}, "run_times": {"this_property": ["r²SCAN single point, 2 runs (44 atoms): 7 s (24 k-points) and 14 s (80 k-points) on 16 vCPUs (AMD EPYC).", "r²SCAN single point with band energies, 2 runs (44 atoms, 24 k-points): 8 s (bands at 5 k-points) and 18 s (bands at 70 k-points) on 16 vCPUs (AMD EPYC).", "r²SCAN+SOC single point with band energies (44 atoms, 24 k-points, with a search for the band edges over many further k-points): 33 s on 16 vCPUs (AMD EPYC).", "Together these used 21 vCPU-minutes."]}}